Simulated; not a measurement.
{"formula": "TlGdZnS3", "space_group": "Cmcm", "property": "magnetic ground state among collinear orders", "method": {"name": "r²SCAN+rVV10", "program": "dft", "known_error": "On compounds whose moments are Gd's in our tests, it told rightly whether a magnet has a net moment or is an antiferromagnet in 74 of 88, and gave a net moment to 14 of the 68 antiferromagnets. Its competing phases and elements may have used any of our builds. Put on one zero, their energies agreed within 0.13 meV per atom in nine of ten, but about one magnetic run in fifty ended in another state."}, "notes": ["The moments are spins alone, and a site's is that within a sphere whose radius is about 0.4 of its atom's shortest bond.", "The values with spin–orbit coupling rest on a further run, with no atom moved and the spins started along c. All the others leave it out.", "The gap in r²SCAN+rVV10 is typically 20 to 30% too narrow, by our tests."], "caution": "Some of these results are doubtful; see the notes after them.", "structure": {"cell": {"a": 3.979, "b": 13.916, "c": 10.596}, "sites": [["Tl", "4c", 0, 0.2548, 0.25], ["Gd", "4a", 0, 0, 0], ["Zn", "4c", 0, 0.5404, 0.25], ["S", "4c", 0, 0.9403, 0.25], ["S", "8f", 0, 0.3722, 0.5658]], "relaxed_in": "r²SCAN+rVV10", "starting_structure": "a calculated one from the Open Quantum Materials Database"}, "values": {"magnetic_order": "antiferromagnetic", "kind_of_order_is_decided_in_this_method": true, "net_moment_μB_per_formula_unit": 0.0, "site_moments_μB": {"Gd": [6.96, -6.96]}, "with_spin_orbit": {"sizes_of_spin_moments_μB": {"Gd": 6.93}}, "without_it_on_the_same_k_points": {"sizes_of_spin_moments_μB": {"Gd": 6.96}}, "list_of_orders": [{"order": "the ground state's order (spins opposed in all of the Gd–Gd pairs at 3.98 Å, all at 5.30 Å and half at 7.24 Å)", "energy_meV_per_magnetic_atom": -2.6}, {"order": "spins opposed in all of the Gd–Gd pairs at 3.98 Å, half at 5.30 Å and half at 7.24 Å", "energy_meV_per_magnetic_atom": -2.1}, {"order": "spins opposed in all of the Gd–Gd pairs at 3.98 Å, none at 5.30 Å and half at 7.24 Å", "energy_meV_per_magnetic_atom": -1.6}, {"order": "spins opposed in none of the Gd–Gd pairs at 3.98 Å, all at 5.30 Å and all at 7.24 Å", "energy_meV_per_magnetic_atom": -1.1}, {"order": "parallel spins", "energy_meV_per_magnetic_atom": 0}]}, "ground_state": {"method": "r²SCAN+rVV10", "program": "dft", "energy_above_hull_meV_per_atom": 51}, "notes_on_the_results": {"notes": ["By their coarse meshes of k-points, the list's energies can be several meV off.", "Spins are opposed in all of the Gd–Gd pairs at 3.98 Å and in all at 5.30 Å. The spins form alternating (112) layers, 3.1 Å apart. The pairs that S bridges at over 140° are Gd–S–Gd at 5.30 Å (145°), all opposed.", "This is the lowest state found from nine collinear starts. The list's distances and energies, per Gd, are from rougher runs with fewer k-points, on the structure relaxed from parallel spins. With the full k-points, and relaxed only where that promised a gain, this state lies 2.5 meV per Gd below parallel spins. Relaxing this order promised next to no gain, so its structure is the one to which the parallel start relaxed. The list leaves out further states, from −1.0 up."]}}